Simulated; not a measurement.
{"formula": "Ba3YScS6", "space_group": "R-3c", "property": "Seebeck coefficient against doping and temperature", "of": {"carriers": "holes"}, "method": {"name": "Boltzmann equation at a constant relaxation time, on r²SCAN's bands with spin–orbit coupling and without rVV10", "program": "The DFT code and BoltzTraP2 26.3.1", "known_error": "In our only tests with gaps over 1 eV in r²SCAN, on three oxides and TiCoSb, whose gaps reach 2.2 eV, it fell short of all 14 measured coefficients, typically by a third. Our checks add no k-points between the lines that a note describes, so a value can occasionally be off by several times what they show, above all where many bands cross near an edge, as in a supercell."}, "notes": ["Each mass is that of one parabolic band with as many holes and the same conductivity or Seebeck coefficient.", "The values without an axis are for grains of all orientations side by side.", "While one sign of carrier conducts, the coefficient depends on how the relaxation time changes with energy, and not on its length. The second set of values has scattering in proportion to the density of states, which in doped crystals missed measurements by more, nearly always falling short, and sometimes had the wrong sign.", "Doping only moves the Fermi level in the static crystal's bands, which is crude at 10²¹ per cm³. Phonon drag and polarons are left out, and whether the crystal can be so doped or so heated isn't calculated.", "The remaining notes are on the crystal's structure and ground state.", "The gap in r²SCAN+rVV10 is typically 20 to 30% too narrow, by our tests."], "caution": "Some of these results are doubtful; see the notes after them.", "values": {"net_doping_per_cm3": [1e+18, 1e+19, 1e+20, 1e+21], "seebeck_coefficient_microvolt_per_K": {"300 K": [666, 469, 282, 134], "600 K": [782, 584, 387, 200], "900 K": [828, 629, 431, 237]}, "seebeck_coefficient_with_scattering_by_density_of_states_microvolt_per_K": {"300 K": [544, 348, 164, 56], "600 K": [696, 498, 305, 148], "900 K": [775, 577, 381, 202]}, "seebeck_coefficient_by_axis_microvolt_per_K": {"a": {"300 K": [669, 472, 283, 133], "600 K": [776, 578, 381, 192], "900 K": [817, 618, 420, 224]}, "c": {"300 K": [660, 463, 278, 135], "600 K": [794, 596, 399, 216], "900 K": [848, 650, 452, 259]}}, "conductivity_over_relaxation_time_1e18_per_ohm_m_s": {"300 K": [0.011, 0.1, 0.98, 7.3], "600 K": [0.0071, 0.071, 0.7, 6.3], "900 K": [0.0061, 0.061, 0.6, 5.8]}, "conductivity_over_relaxation_time_by_axis_1e18_per_ohm_m_s": {"a": {"300 K": [0.011, 0.11, 1.0, 7.7], "600 K": [0.0072, 0.072, 0.71, 6.4], "900 K": [0.006, 0.06, 0.59, 5.6]}, "c": {"300 K": [0.0099, 0.098, 0.91, 6.7], "600 K": [0.0068, 0.068, 0.67, 6.2], "900 K": [0.0063, 0.063, 0.63, 6.1]}}, "fermi_level_below_the_valence_band_top_eV": {"300 K": [-0.13, -0.07, 0.0, 0.07], "600 K": [-0.34, -0.22, -0.1, 0.04], "900 K": [-0.56, -0.38, -0.2, -0.01]}, "conductivity_mass_in_electron_masses": {"300 K": [2.7, 2.7, 2.9, 3.9], "600 K": [4.0, 4.0, 4.0, 4.4], "900 K": [4.6, 4.6, 4.7, 4.9]}, "seebeck_mass_in_electron_masses": {"300 K": [3.8, 3.8, 4.1, 5.2], "600 K": [4.7, 4.7, 4.7, 4.8], "900 K": [4.4, 4.4, 4.4, 4.4]}, "highest_power_factor_over_relaxation_time_1e10_W_per_m_K2_s": {"300 K": 13, "600 K": 25, "900 K": 32}, "doping_at_that_power_factor_per_cm3": {"300 K": 9e+20, "600 K": 1e+21, "900 K": 1e+21}, "seebeck_coefficient_at_that_power_factor_microvolt_per_K": {"300 K": 138, "600 K": 200, "900 K": 237}, "gap_of_these_bands_eV": 2.37}, "structure": {"cell": {"a": 12.074, "c": 13.773}, "sites": [["Ba", "18e", 0.377, 0, 0.25], ["Y", "6a", 0, 0, 0.25], ["Sc", "6b", 0, 0, 0], ["S", "36f", 0.0244, 0.1798, 0.3847]], "relaxed_in": "r²SCAN+rVV10", "starting_structure": "a guess, made by putting other elements into another crystal's structure, and relaxing or resizing it with learned potentials"}, "ground_state": {"method": "r²SCAN+rVV10", "program": "dft", "energy_above_hull_meV_per_atom": 0, "magnetic_order": "none"}, "notes_on_the_results": {"notes": ["The bands have a gap of 2.37 eV, against a gap of 2.40 eV without spin–orbit coupling.", "Within 0.3 eV of their top, the valence bands have maxima at Γ (one valley, shared by 2 bands), at the zone-boundary point k = (0, 1, 0.5) (one valley, 0.08 eV lower), at Γ (one valley, 0.13 eV lower), at a point near k = (0, 0.06, 0.81) (2 valleys, 0.22 eV lower) and further off at other points. Here k is in the reciprocal axes of the conventional cell. Valleys with a barrier of under 15 meV between them count as one. Where two bands cross, the interpolation can make the crossing look like a valley.", "The sums count the calculated bands' states within 1.2 eV of the band edges, with BoltzTraP2's limit on the Fermi function's argument (fd._FD_XMAX) set to 60. For the second set, our script finds the mean squared velocity at each energy in bins of 0.005 meV, on up to eight randomly shifted k-meshes.", "BoltzTraP2 interpolated the bands from 1,595 k-points that symmetry leaves distinct, and misses further points near the edges by about 1 meV. The crystal's lattice planes lie up to 8.3 Å apart, so each k-point near a band edge was put on a line of 16 across the zone, at right angles to those planes. As a check, the sums were repeated with lines of half as many, with other random shifts. That changes the given tables of Seebeck coefficients and conductivities by 2% or less, with a coefficient's size taken as at least 86 μV/K and at most 500.", "The highest power factor is sought among the dopings of 10¹⁷ to 10²¹ per cm³ that give the coefficient the carriers' own sign, and leave the Fermi level within 0.5 eV of the gap. At 600 and 900 K it is still rising at one of those limits."]}, "run_times": {"this_property": ["r²SCAN single point, 2 runs (22 atoms): 11 s (3×3×3 k-mesh) and 18 s (80 k-points) on 4 vCPUs (AMD EPYC).", "r²SCAN single point with band energies, 3 runs (22 atoms, 3×3×3 k-mesh): from 11 s (bands at 19 k-points) to 16 s (bands at 25 k-points) on 16 vCPUs, summing to 39 s.", "r²SCAN+SOC single point with band energies, 3 runs (22 atoms, 3×3×3 k-mesh): from 14 s (bands at 14 k-points) to 4.1 min (bands at 154 k-points) on 16 vCPUs, summing to 5.7 min.", "r²SCAN+SOC single point with band energies, 7 runs (22 atoms, 3×3×3 k-mesh): from 2.2 min (bands at 198 k-points) to 4.4 min (bands at 197 k-points) on 16 vCPUs (Intel Xeon), summing to 24 min.", "BoltzTraP2, band interpolation and Boltzmann transport, 2 runs (22 atoms, 22 bands): 14 s (784 irreducible k-points) and 28 s (1,595 irreducible k-points) on 4 vCPUs (AMD EPYC).", "BoltzTraP2, band interpolation and search for valleys (22 atoms, 22 bands, 218 irreducible k-points): 2 s on 4 vCPUs (Intel Xeon).", "Together these used 8.0 vCPU-hours."]}}